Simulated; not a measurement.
{"formula": "Ti2Si", "space_group": "I4/mcm", "property": "phonon-limited electrical resistivity", "method": {"name": "Harmonic phonons and their coupling to the electrons by linear response in r²SCAN, without spin–orbit coupling, and then the Boltzmann equation, whose result our own script scales to the converged plasma energy", "program": "dft", "known_error": "In our tests it gave 0.35 to 1.6 times the measured resistivities of 37 compounds, and typically 0.85 times."}, "notes": ["The mesh of phonons stands for a supercell 15 Å wide. The electrons' smearing of 0.4 eV, with which the phonons were calculated, can hide a weak charge-density wave. For the sums over the Fermi surface, the phonons and their coupling were interpolated onto a much denser mesh.", "The resistivity that is given without an axis is the inverse of the conductivity's mean over directions, the mean free path is a mean too, and the plasma energy a root mean square.", "In our tests on 20 superconductors, λ in r²SCAN was typically 1.5 times the value inferred from experiment."], "caution": "Some of these results are doubtful; see the notes after them.", "structure": {"cell": {"a": 6.134, "c": 4.919}, "sites": [["Ti", "8h", 0.1537, 0.6537, 0], ["Si", "4a", 0, 0, 0.25]], "relaxed_in": "r²SCAN", "starting_structure": "a calculated one, made by putting other elements into a structure from the Materials Project or the Crystallography Open Database and relaxing it with the learned potential PET-OMat"}, "values": {"resistivity_300K_microohm_cm": 26, "resistivity_by_axis_300K_microohm_cm": {"a": 35, "c": 18}, "resistivity_rise_300K_percent_per_K": 0.4, "resistivity_77K_microohm_cm": 2.4, "resistivity_of_8nm_wire_along_best_of_three_axes_300K_microohm_cm": 27, "current_weighted_mean_free_path_300K_nm": 9.0, "drude_lifetime_300K_fs": 19, "electronic_thermal_conductivity_by_wiedemann_franz_300K_W_per_m_K": 28, "plasma_energy_eV": 3.1, "plasma_energy_by_axis_eV": {"a": 2.6, "c": 4.0}, "root_mean_square_fermi_speed_1e6_m_per_s": 0.37, "states_of_both_spins_at_fermi_level_per_eV_per_atom": 0.42, "electron_phonon_coupling_lambda": 0.23, "transport_electron_phonon_coupling": 0.25, "phonon_energy_below_which_half_of_the_transport_coupling_lies_meV": 25, "phonon_energy_below_which_half_of_the_resistivity_at_77K_lies_meV": 23}, "ground_state": {"method": "r²SCAN", "program": "dft", "energy_above_hull_meV_per_atom": 0, "magnetic_order": "none"}, "notes_on_the_results": {"notes": ["In μΩ cm, the resistivity is 1207 times the transport coupling, λ_tr, over the square of the plasma energy in eV, times 0.90 for how fully 300 K excites the phonons, and times 0.96 for the rest: the current favours the states that scatter least, and the bands change within kT of the Fermi level. The rise with temperature and the value at 77 K are by Ziman's formula, which at 77 K lay 10 to 80% above the full Boltzmann equation in our tests.", "The wire is a square one along c, the best of three directions at right angles, whose walls scatter every electron diffusely. Wires in other directions may differ: in our two tests on cubic metals, they gave up to 7% more in NiAl, and about twice as much in ReO₃.", "The mean free path isn't scaled to the converged plasma energy, and its convergence with the mesh for the Fermi surface wasn't checked. With an eighth of the points on the mesh for the Fermi surface, the resistivity comes out 3% lower, and changes by up to 5% along single directions, and the wire's differs by 10%. That is usually mostly the coarser mesh's own error, and no error bar. The full mesh's density of states is within 3% of the converged one. The phonons' own mesh wasn't refined. The phonons were calculated directly at none of the wavevectors that would double the primitive cell, so an instability there could be missed."]}, "run_times": {"this_property": ["r²SCAN single point, 2 runs (6 atoms): 3 s (96 k-points) and 10 s (10×10×10 k-mesh) on 4 vCPUs (AMD EPYC).", "r²SCAN relaxation (6 atoms, 8×8×8 k-mesh, 2 steps): 7 s on 4 vCPUs (Intel Xeon 6975P-C).", "r²SCAN DFPT electron–phonon coupling with its ground state, Boltzmann resistivity and Eliashberg equations (6 atoms, 6×6×6 k-mesh, 3×3×3 q-mesh, 18×18×18 fine k- and q-mesh): 39 min on 16 vCPUs (AMD EPYC).", "Together these used 11 vCPU-hours."]}}